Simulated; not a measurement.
{"formula": "MnPd7", "space_group": "Cmmm", "property": "surface energy and work function", "of": {"face": "(0 1 0)", "terminations": ["2 Pd, with 2 Pd at 1.39 Å and MnPd at 2.77 Å beneath it as cut", "2 Pd, with MnPd at 1.37 Å beneath it as cut"]}, "method": {"name": "r²SCAN on a slab", "program": "dft", "known_error": "In our r²SCAN tests on four faces of Fe and Ni, work functions were 0.25 to 1.0 eV too low, and Fe's mean surface energy matched measurement; other magnets' are untested."}, "notes": ["The slab was started in the crystal's magnetic order, and no other was tried at the face.", "The surface stress is rough: in our test on one face of a metal, it went from 0.8 to 1.9 N/m with the mesh and the thickness.", "The moments are sizes, for each element's outermost atoms, however deep those lie. Each is within a sphere whose radius is about 0.4 of its atom's shortest bond, so a change in that bond at the face changes the value by that alone.", "The cut breaks 50.9 Pd–Pd (2.75 to 2.81 Å) and 4.6 Mn–Pd (2.73 Å) bonds per nm², for the two new faces together.", "The slab's two sides differ, so its energy and stress are their means, and any pair of numbers is in the order of the terminations.", "The slab is bare and stoichiometric. A learned potential (PET-OMat) chose its cut and starting positions, from which r²SCAN relaxed it, with its middle held. A reconstruction may have been missed, and no other thickness was tried.", "The remaining notes are on the crystal's structure and ground state.", "r²SCAN can give a metal moments that are too large, or that the real one lacks, and can choose the wrong order."], "structure": {"cell": {"a": 5.518, "b": 11.062, "c": 3.913}, "sites": [["Mn", "2a", 0, 0, 0], ["Pd", "2b", 0.5, 0, 0], ["Pd", "4i", 0, 0.2464, 0], ["Pd", "8q", 0.2491, 0.1241, 0.5]], "relaxed_in": "r²SCAN", "starting_structure": "a guess, made by putting other elements into another crystal's structure, and relaxing or resizing it with learned potentials", "slab": {"atoms": 16, "thickness_A": 11.1, "surface_cell": {"a": 3.91, "b": 5.52, "gamma": 90.0}}}, "values": {"mean_surface_energy_J_per_m2": 1.77, "work_function_eV": [4.69, 4.51], "mean_tensile_surface_stress_averaged_over_directions_N_per_m": 1.3, "outer_atoms_move_out_from_slab_middle_A": [{"Pd": -0.11}, {"Pd": -0.07}], "moment_within_spheres_of_topmost_atoms_μB": [{"Pd": 0.29, "Mn": 4.14}, {"Pd": 0.29, "Mn": 4.21}], "their_moment_within_spheres_in_the_crystal_μB": [{"Pd": 0.31, "Mn": 4.2}, {"Pd": 0.35, "Mn": 4.2}]}, "ground_state": {"method": "r²SCAN", "program": "dft", "energy_above_hull_meV_per_atom": 3, "magnetic_order": "ferromagnetic"}, "notes_on_the_results": {"notes": ["Another cut of this face gives 1.82 J/m², as the mean of its two sides."]}, "run_times": {"this_property": ["The learned potential PET-OMat, first guess at the structure, which DFT may not use (8 atoms): 7 s on 4 vCPUs (Intel Xeon).", "The learned potential PET-OMat, screening and relaxations of candidate slabs, 3 runs (at most 96 atoms): from 42 s (1 face) to 2.6 min (13 faces) on 16 vCPUs, summing to 4.1 min.", "r²SCAN relaxation in a fixed cell, 5 runs (spin-polarised, cell with vacuum, 4 steps): from 60 s (16 atoms, 70 k-points) to 4.1 min (48 atoms, 30 k-points) on 16 vCPUs (Intel Xeon), summing to 13 min.", "r²SCAN single point, 9 runs (spin-polarised): from 20 s (8 atoms, 1,764 k-points) to 5.4 min (40 atoms, 60 k-points, cell with vacuum) on 16 vCPUs, summing to 17 min.", "Together these used 9.0 vCPU-hours.", "These runs were for 5 cuts of its faces together."]}}